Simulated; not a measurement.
{"formula": "Ba3As4O", "space_group": "P2_1/c", "property": "spin–orbit splittings at the band edges", "method": {"name": "r²SCAN with spin–orbit coupling", "program": "dft", "known_error": "In our tests on 11 semiconductors with no atom heavier than tellurium, r²SCAN's split-off energies were typically 5% under the measured ones (in Carrier and Wei, arXiv:cond-mat/0403409), while its gaps are usually too narrow, and its spin splittings have had only one test against measurement (Sakano et al., arXiv:1205.3005)."}, "notes": ["The bands, and so the gap, were made self-consistent with spin–orbit coupling, with no atom moved.", "The crystal has an inversion, which with time reversal keeps every level twofold, so no band's spins are split.", "Coordinates of k are in the reciprocal axes of the conventional cell."], "caution": "The crystal's structure or ground state is in some doubt; see the notes after the results.", "values": {"r²SCAN_gap_without_the_coupling_eV": 0.62, "r²SCAN_gap_with_the_coupling_eV": 0.61, "valence_top_at": "near k = (0.12, 0, 0.33)", "conduction_bottom_at": "Γ", "valence_spin_splitting_meV": 0, "valence_spin_splitting_coefficient_α_eV_Å": 0, "conduction_spin_splitting_meV": 0, "conduction_spin_splitting_coefficient_α_eV_Å": 0}, "structure": {"cell": {"a": 6.5, "b": 12.283, "c": 12.264, "beta": 112.46}, "sites": [["Ba", "4e", 0.0861, 0.061, 0.216], ["Ba", "4e", 0.283, 0.5667, 0.0495], ["Ba", "4e", 0.3273, 0.2214, 0.9972], ["As", "4e", 0.1556, 0.1485, 0.6969], ["As", "4e", 0.1757, 0.7165, 0.7533], ["As", "4e", 0.2287, 0.6482, 0.5797], ["As", "4e", 0.4411, 0.0306, 0.8344], ["O", "4e", 0.3226, 0.0923, 0.4266]], "relaxed_in": "r²SCAN+rVV10", "starting_structure": "a guess, made by putting other elements into another crystal's structure, and relaxing or resizing it with learned potentials"}, "ground_state": {"method": "r²SCAN+rVV10", "program": "dft", "energy_above_hull_meV_per_atom": 4, "magnetic_order": "none"}, "notes_on_the_results": {"notes": ["Without the coupling, neither edge is a threefold level that lies clear of the other bands, so no split-off energy is given.", "The remaining notes are on the crystal's structure and ground state.", "At its size, the gap in r²SCAN+rVV10 is typically 20 to 40% too narrow, by our tests, and can be under half the real one."]}, "run_times": {"this_property": ["r²SCAN single point (32 atoms, 12 k-points): 26 s on 4 vCPUs (AMD EPYC).", "r²SCAN single point (32 atoms, 54 k-points): 22 s on 16 vCPUs (AMD EPYC).", "r²SCAN single point with band energies, 2 runs (32 atoms, 36 k-points): 21 s (bands at 15 k-points) and 68 s (bands at 75 k-points) on 16 vCPUs (AMD EPYC).", "r²SCAN+SOC single point with band energies (32 atoms, 20 k-points, with a search for the band edges over many further k-points): 1.7 min on 16 vCPUs (AMD EPYC).", "Together these used 58 vCPU-minutes."]}}